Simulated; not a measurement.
{"formula": "Nb5Sb4", "space_group": "I4/m", "property": "core-level shift in X-ray photoemission", "of": {"line": "Sb 3d", "reference": "antimony, in space group 166"}, "method": {"name": "r²SCAN without spin–orbit coupling, with a core electron lifted to the Fermi level on one atom in a supercell of 27 atoms, and the valence electrons relaxed (ΔSCF). Our own script subtracts the reference crystal's result", "program": "VASP 6.6.1", "known_error": "In our tests on 43 lines of metals it missed the measured shifts by 0.3 eV on average, and Pd's and Pt's in intermetallics were about 0.6 too high."}, "notes": ["A positive shift is a higher binding energy than the reference's. The initial-state part is from the level's depth in the ground state, and the screening part is positive where the hole is screened less well than in the reference. Satellites, vibrations and surfaces are left out.", "The level's depth is from the crystal's own cell, and the screening part from two runs of the supercell with the same settings, with the hole and without. There the hole's atom is a species of its own, and the others may have softer PAW files.", "The reference was calculated at its measured structure."], "caution": "The crystal's structure or ground state is in some doubt; see the notes after the results.", "structure": {"cell": {"a": 10.386, "c": 3.581}, "sites": [["Nb", "2a", 0, 0, 0], ["Nb", "8h", 0.3114, 0.3734, 0], ["Sb", "8h", 0.0543, 0.2914, 0]], "relaxed_in": "r²SCAN", "starting_structure": "a measured one from the Crystallography Open Database"}, "values": {"binding_energy_from_the_fermi_level_eV": 527.5, "binding_energy_shift_eV": -0.7, "initial_state_part_eV": -0.87, "screening_part_eV": 0.17, "counted_from": "the Fermi level", "reference_counted_from": "the Fermi level"}, "ground_state": {"method": "r²SCAN", "program": "our DFT code", "energy_above_hull_meV_per_atom": 0, "magnetic_order": "none"}, "notes_on_the_results": {"notes": ["The remaining notes are on the crystal's structure and ground state.", "Learned potentials relaxed some other structures of this formula and put them higher, and DFT didn't calculate them, so one may still be lower."]}, "run_times": {"this_property": ["VASP, r²SCAN ground state with its core levels, 2 runs: 48 s (2 atoms, 3,584 k-points) and 4.9 min (9 atoms, 648 k-points) on 16 vCPUs (AMD EPYC).", "VASP, r²SCAN ΔSCF core-level binding energy from a ground state and a core-hole run, 2 runs: 2.2 min (32 atoms, 3×3×3 k-mesh) and 3.8 min (27 atoms, 45 k-points) on 16 vCPUs.", "Together these used 3.1 vCPU-hours.", "Its runs, timed or not, include those on its reference."]}}